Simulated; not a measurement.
{"formula": "ZrOS", "space_group": "P2_13", "property": "point defect", "of": {"defect": "Zr vacancy"}, "method": {"name": "HSE06 supercell at one k-point, with the atoms held where r²SCAN left them after a search in PBEsol, and corrected for its size", "program": "VASP 6.6.1, with our DFT code for the band gap and the permittivities, and pydefect 0.10.1 for the correction", "known_error": "This sort of defect wasn't checked systematically, but donors' levels deeper than 0.1 eV were 0.3 eV from measured ones on average, and anion vacancies' 0.5 eV; it binds localised holes less deeply than our study in r²SCAN, by up to 2 eV in the widest gaps."}, "notes": ["At a charge of −2 or above, the vacancy's holes can bond the anions around it in many ways. So further starting structures brought those anions together, or moved one towards the empty site. The most promising new structures, if any, were also relaxed in r²SCAN, and count where it finds them clearly lower. A still lower one isn't ruled out.", "The remaining notes are on the crystal's structure and ground state.", "The gap in r²SCAN is typically 20 to 30% too narrow, by our tests."], "caution": "Some of these results are doubtful; see the notes after them.", "values": {"host_band_gap_eV": 3.54, "stable_charges": [2, 0, -4], "further_charges_may_be_stable": true, "transition_levels": [{"charges": "+2/0", "above_valence_band_eV": 1.62, "below_conduction_band_eV": 1.92}, {"charges": "0/-4", "above_valence_band_eV": 1.69, "below_conduction_band_eV": 1.85}]}, "structure": {"cell": {"a": 5.723}, "sites": [["Zr", "4a", 0.3213, 0.3213, 0.3213], ["O", "4a", 0.905, 0.905, 0.905], ["S", "4a", 0.5821, 0.5821, 0.5821]], "relaxed_in": "r²SCAN", "starting_structure": "a measured one from the Crystallography Open Database"}, "ground_state": {"method": "r²SCAN", "program": "our DFT code", "energy_above_hull_meV_per_atom": 0, "magnetic_order": "none"}, "notes_on_the_results": {"notes": ["Charges from +2 to −4 were calculated, in a supercell of 48 atoms whose images lie 9.9 Å apart. There, at one mean-value k-point, away from Γ, VASP relaxed 50 defect structures with PBEsol, and then, with r²SCAN, the best at each charge that the defect held. A relaxation stops, often at its first step in the second functional, once it is predicted to gain under 4 meV more in the first or 8 meV in the second, and that gain is counted. One that runs out of steps may have up to 50 meV left. The size correction (after Kumagai and Oba) uses a static permittivity of 16.9.", "VASP then ran HSE06 on eight of the defect's structures and on the perfect cell, with the atoms held. Those are the states that were stable in r²SCAN or might become so, and the hybrid hasn't tested any other charge. The valence-band top is the perfect cell's highest level, moved by r²SCAN's step from its k-point to the true top, and the gap of 3.5 eV is HSE06's by our DFT code.", "As the Fermi level rises through the gap, the defect's charge goes from +2 to 0, then −4. (+2/0) lies 1.62 eV above the valence-band top and 1.92 eV below the conduction-band bottom. It takes more than one electron at once (negative U), and there the charge +1 lies 0.54 eV higher. (0/−4) lies 1.69 eV above the valence-band top and 1.85 eV below the conduction-band bottom. It takes more than one electron at once (negative U), and there the charge −1 lies 1.44 eV higher, −2 lies 0.33 eV higher and −3 lies 0.07 eV higher.", "Counting from the valence-band top, the study from r²SCAN's energies, in the same gap, has (+2/0) at 1.53 eV; (0/−3) at 1.59 eV; (−3/−4) at 1.73 eV. That study's energy at a charge of −3 isn't plain r²SCAN's, whose self-interaction tends to spread a carrier. The trapped hole's energy is taken from its orbital, as calculated in the same structure without that carrier.", "At a charge of −4, its 3 nearest O (at first 2.09 Å away) move about 0.15 Å outwards. At a charge of 0, one S atom nearby moves 2.2 Å, into the empty site, and then has 2 S at 2.10 Å. At a charge of +2, one S atom nearby moves 3.5 Å, into the empty site, and then has 3 S at 2.08 Å.", "With self-interaction taken out, the study in r²SCAN traps a hole 1.73 eV from the valence-band top, at a charge of −3. Methods can differ by half an eV or more on such a carrier, even on one structure.", "At a charge of +2 it has in effect become S on Zr's site beside a vacancy of S. No barrier to that change was calculated, so a plain vacancy may persist, with other levels. Only the nearest neighbours are listed, so longer bonds may be left out.", "HSE06 often makes so wide a gap too narrow, by a few tenths of an eV or, in the widest, by over 2 eV, so levels may lie further from one edge or both than is given, and one just inside the true gap may be missed.", "The remaining notes are on the crystal's structure and ground state.", "An estimate puts this formula's other structure higher. It rests on a stored DFT result in our DFT code's r²SCAN+rVV10, shifted by a fit to the scale of our DFT code's r²SCAN. Only the shift depends on a structure that a learned potential relaxed."]}, "run_times": {"this_property": ["Our DFT code, r²SCAN single point (12 atoms, 54 k-points): 7 s on 4 vCPUs (AMD EPYC).", "Our DFT code, HSE06 single point with band energies (12 atoms, 54 k-points, bands at 3 k-points): 35 s on 16 vCPUs (AMD EPYC).", "Our DFT code, r²SCAN single point with band energies (12 atoms, 5×5×5 k-mesh, bands at 4 k-points): 8 s on 4 vCPUs (AMD EPYC).", "Our DFT code, r²SCAN DFPT Γ-point phonons, permittivity and Born charges with their ground state (12 atoms, 54 k-points, further k-points of its own for the field's response): 15 s on 16 vCPUs (AMD EPYC).", "pydefect, finite-size charge corrections, 52 runs: 2 to 3 s each on 4 vCPUs, summing to 1.8 min.", "Its runs, timed or not, include those on the perfect crystal, and the semilocal search for the defect's structures."]}}